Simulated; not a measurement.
{"formula": "GdCoSi3", "space_group": "I4mm", "property": "orbital make-up of the electronic states", "method": {"name": "r²SCAN, with Löwdin's projections of the states", "program": "our DFT code", "known_error": "In our tests on 61 crystals, our DFT code and VASP agreed within 0.05 eV on a centre and 1 point on a share nine times in ten, but another choice of orbitals often changes a share by 10 to 60% of itself, and typically moves a centre by 0.1 eV, or by 0.3 for an early metal's d and 0.7 for a metal's p."}, "notes": ["Our DFT code projects the states on free atoms' orbitals, made orthogonal by Löwdin's method, and our own script averages over energy, so counts and shares are approximate.", "A shell's centre is the mean energy of the middle 80% of its filled states, over all its element's atoms, and its marks are the means around their 10% and 90% points. Its count includes its share of the bonds, so a formally empty shell has one too.", "r²SCAN puts Gd's filled 4f states about 3 eV too high, and its empty ones too low.", "Energies are from the Fermi level, and states are counted down to −12 eV, or −17 for Gd 5d and Si 3p. A shell may have gaps between its marks, so its centre is a mean and needn't be a level. Weight in a distant band can pull a mark far out, and the centre too.", "Densities of states are of both spins, and are converged to about 5%, except beside narrow peaks and in dips. Those at the Fermi level are averaged over about 0.1 eV, so beside a steep edge they take in its tail.", "The rest of the states lies in shells that aren't named, such as most elements' outer s, or in no orbital, as between the atoms. Most metals' empty p shells aren't projected on, so their neighbours' counts and shares take in part of that weight.", "The d shell of Gd is wide enough to take in part of the neighbours' states, so its weight in the filled states and at the Fermi level can be too high.", "These states are calculated without spin–orbit coupling, which would split Gd 4f.", "The remaining notes are on the crystal's structure and ground state.", "r²SCAN can choose the wrong magnetic order in a metal."], "structure": {"cell": {"a": 4.053, "c": 9.51}, "sites": [["Gd", "2a", 0, 0, 0], ["Co", "2a", 0, 0, 0.3428], ["Si", "2a", 0, 0, 0.5749], ["Si", "4b", 0, 0.5, 0.2419]], "relaxed_in": "r²SCAN", "starting_structure": "a calculated one from the Materials Project"}, "values": {"filled_shells": {"Gd 5d": {"electrons_per_atom": 2.4, "centre_eV": -3.62, "lower_mark_eV": -8.9, "upper_mark_eV": -1.0}, "Gd 4f": {"electrons_per_atom": 7.1, "centre_eV": -5.2, "lower_mark_eV": -5.3, "upper_mark_eV": -5.0}, "Co 3d": {"electrons_per_atom": 8.1, "centre_eV": -2.32, "lower_mark_eV": -4.2, "upper_mark_eV": -1.1}, "Si 3p": {"electrons_per_atom": 2.7, "centre_eV": -4.18, "lower_mark_eV": -8.9, "upper_mark_eV": -1.3}}, "states_at_the_fermi_level_per_eV_per_atom": 0.3, "mean_states_per_eV_per_atom_in_ranges_from_the_fermi_level": {"−1.5 to 0 eV": 0.47, "−0.3 to 0 eV": 0.29, "0 to 0.3 eV": 0.31, "0 to 1.5 eV": 0.38}, "shares_at_the_fermi_level_percent": {"Si 3p": 39, "Co 3d": 25, "Gd 5d": 14, "Gd 4f": 5, "the rest": 17}, "states_at_the_fermi_level_per_eV_per_atom_of_its_element": {"Gd 5d": 0.2, "Gd 4f": 0.067, "Co 3d": 0.37, "Si 3p": 0.19}}, "ground_state": {"method": "r²SCAN", "program": "our DFT code", "energy_above_hull_meV_per_atom": 0, "magnetic_order": "antiferromagnetic"}, "notes_on_the_results": {"notes": ["Within 1.5 eV of the Fermi level the density of states, per eV and atom and averaged over about 0.1 eV, is highest (1.06) at −1.40 eV. It stays above half of that from −2.78 to −1.18 eV. Within 1.5 eV of the Fermi level it is lowest (0.27) at +0.10 eV."]}, "run_times": {"this_property": ["Our DFT code, r²SCAN single point with density of states (10 atoms, 324 k-points, 1,792-point k-mesh for the density of states, spin-polarised): 26 s on 16 vCPUs (AMD EPYC)."]}}